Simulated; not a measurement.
{"title": "Electromigration barriers: the Hf adatom on HfSi2(021)", "crystal": {"formula": "HfSi2", "structure": "C49", "space group": "Cmcm (63)", "r²SCAN conventional cell's edges in Å, and its angles": [3.656, 14.59, 3.641, 90.0, 90.0, 90.0]}, "face": "An ideal cut, bare and relaxed, with no search for a reconstruction or segregation. It has Si outermost. Of this plane's 6 ideal cuts it's the lowest in r²SCAN, at the exact composition. Of the 5 densest lattice planes that were compared, this has the lowest r²SCAN surface energy, as the mean of a cut's two sides. Those cuts are all between whole layers. A face with only part of its top layer wasn't among them, and can be lower.", "method": "Plane-wave PAW DFT, in a periodic slab of 90 atoms, 8.9 Å thick, with its lowest layers held, about 15 Å of vacuum and a dipole correction, at the perfect crystal's lattice at 0 K, with no spin–orbit coupling or zero-point energy. The learned potential PET-MAD proposed the starting structures, and gives none of the values. Structures and vibrations are r²SCAN's, without spin, with 0.25 eV of Gaussian smearing and k-points about 0.26 Å⁻¹ apart. Energies are single points on an interpolated mesh that is twice as fine, extrapolated from 0.15 eV of smearing to none, each with a search for lower electronic and magnetic states at 0.39 Å⁻¹. PBEsol and RPBE take those structures, scaled to their own volumes of the crystal. The smooth cutoff's middle is 360 eV in r²SCAN and 360 eV in the others. The vibrations of the saddle of hop 7 and the saddle of hop 9 were run separately, in 13 minutes on an H100, and aren't among its listed runs.", "lab_check": "This method missed its lab check. The main method differed from 11 measured barriers of a metal's own adatom, on faces of Al, Cu, Ir, Rh and W, by 22% on average (9 too high), and gave no value for 1 more. Our limit for passing is 20%. Vacancies, formation energies and compounds' faces are unchecked.", "our_tests": "In r²SCAN, on pure metals, larger slabs moved 47 defects' easiest barriers on average by 5% of their mean size (0.29 eV at most, and 8 by over 10%), their formation energies by 10% (0.22 eV, and 22), and 39 activation energies by 4% (0.28 eV, and 7). Denser k-points moved barriers and activation energies by under 1% on average, and δD's prefactor by up to twofold. Compounds' faces weren't tested so. A search can miss a lower form or route. ", "about": "As this defect travels it carries 1 Hf atom with it. A migration barrier is the highest saddle of the lowest route found on which the defect advances without end, over the lowest form that has the same atoms, which needn't lie on that route. How much it carries depends on its number too, so the activation energy adds its formation energy, with atoms taken from or given to the bulk. That is an effective energy at 300 °C, with the chemical potentials that the bulk's single defects set at the exact composition. δD is its number per area in equilibrium, with its vibrations' entropy, times its diffusion coefficient and an atom's volume, on a terrace with no steps or thermal expansion. Neither δD nor the activation energy is given where it forms for under 0.15 eV in this slab, since a face with so cheap a defect wouldn't stay as it was cut. Rates are from classical harmonic transition-state theory, with the forms in equilibrium with each other, and are poor for barriers under about 0.15 eV. All methods use r²SCAN's vibrations of all the free atoms, in which any mode under 0.7 THz counts as that, but for a saddle's unstable one. Diffusion is that of a walk on the listed hops. A hop with no prefactor of its own takes that of r²SCAN's limiting one, and a form with no vibrations of its own takes the entropy of r²SCAN's lowest. The walk's count of parallel paths can be threefold off. The temperatures stand for a working chip, an accelerated test and the hottest step in making its wiring, at zero pressure. The current's force isn't calculated here. Lengths are in Å, volumes in Å³, charges in e and moments in μB. Bader charges are rough, and are left out where the program found their basins unstable.", "search": {"about": "The potential tried the extra atom's hops, alone and in exchange with a neighbour. The defect could have at most two further misplaced atoms or empty sites, within about 5 Å, and no deeper than 1.6 Å. That width left out its displaced neighbours. A second search, from another seed, went on from the first. It sought no saddle over 7 eV. r²SCAN screened the likely hops by single points, and refined the lowest routes by climbing-image elastic bands.", "on the potential": {"forms": 27, "elastic bands": 530}, "in r²SCAN": {"single points": 39, "relaxations": 9, "elastic bands": 12}}, "supercell": [[9.1402, -8.1532, 0.0], [9.1402, 8.1532, 0.0], [0.0, 0.0, 24.0]], "top layers of the clean face, in r²SCAN": {"Si": {"mean Bader charge": -0.67}, "Hf": {"mean Bader charge": 1.55}}, "forms, with energies over each method's lowest": [{"form": 1, "energy, eV": {"r²SCAN": 0.0, "PBEsol": 0.0, "RPBE": 0.0}, "in r²SCAN": {"parts": [{"part": "Hf adatom", "height over the top": 0.58, "straight beneath": "Hf, 8.4 down", "neighbours": {"Si": "2 at 2.56, 1 at 2.66, 1 at 2.92", "Hf": "2 at 2.96"}, "Bader charge": 1.12}], "structure": {"elements, in order": "Si25Hf10Si35Hf21", "positions": [[10.9682, -5.1878, 6.5], [12.7962, -0.4143, 6.8479], [10.9682, -1.2335, 8.4739], [10.9682, -4.6131, 8.8218], [1.828, 1.339, 9.7581], [5.4841, 2.9654, 6.5], [16.4523, -0.4143, 6.8479], [14.6242, -1.2335, 8.4739], [5.4841, 3.5401, 8.8218], [5.4841, 1.339, 9.7581], [9.1402, 2.9654, 6.5], [1.828, -0.4143, 6.8479], [9.1402, 6.9197, 8.4739], [9.1402, 3.5401, 8.8218], [9.1402, 1.339, 9.7581], [12.7962, 2.9654, 6.5], [5.4841, -0.4143, 6.8479], [3.6561, -1.2335, 8.4739], [12.7962, 3.5401, 8.8218], [12.7962, 1.339, 9.7581], [7.3121, -5.1878, 6.5], [9.1402, -0.4143, 6.8479], [7.3121, -1.2335, 8.4739], [7.3121, -4.6131, 8.8218], [16.4523, 1.339, 9.7581], [12.7962, -3.1134, 7.5355], [3.6561, 1.4656, 7.7863], [7.3121, 5.0398, 7.5355], [7.3121, 1.4656, 7.7863], [10.9682, 5.0398, 7.5355], [10.9682, 1.4656, 7.7863], [5.4841, -3.1134, 7.5355], [14.6242, 1.4656, 7.7863], [9.1402, -3.1134, 7.5355], [9.1401, -6.6876, 7.7863], [12.7963, -2.0411, 10.1227], [10.9675, -2.8548, 11.7037], [10.9706, -6.2051, 12.1171], [12.7964, -0.206, 13.1063], [12.796, -3.6683, 13.3545], [10.8358, -4.4753, 15.0385], [1.8378, 0.0163, 15.3979], [7.3282, 6.1118, 10.1168], [14.6248, -2.8549, 11.7039], [5.4817, 1.9481, 12.1166], [16.485, -0.1965, 13.054], [7.3683, 4.4424, 13.4292], [5.6154, 3.6791, 15.0383], [5.4741, 0.016, 15.3982], [10.9727, 6.1019, 10.1285], [9.1527, 5.3062, 11.7243], [9.1442, 1.9559, 12.1127], [1.8417, -0.1955, 13.0827], [10.9793, 4.4201, 13.4581], [9.1579, 3.7586, 14.984], [9.1138, -0.0023, 15.3779], [5.4793, -2.0513, 10.1285], [3.6561, -2.8537, 11.7327], [12.7962, 1.9522, 12.1429], [5.4703, -0.1951, 13.0829], [5.4726, -3.733, 13.4572], [12.7964, 3.7444, 14.9936], [12.7964, -0.2334, 15.4873], [9.124, -2.0413, 10.1168], [7.2993, -2.8469, 11.7241], [7.3081, -6.1978, 12.1125], [9.1075, -0.196, 13.054], [9.0835, -3.711, 13.4298], [7.2923, -4.3947, 14.9844], [16.4788, -0.0026, 15.378], [12.7961, -4.7431, 10.7961], [10.9625, -0.1492, 11.0967], [3.6562, 1.7533, 14.1341], [10.8622, -1.7516, 14.1852], [7.3133, 3.4123, 10.7871], [14.6301, -0.1496, 11.097], [7.3228, 1.7189, 14.0939], [14.7305, -1.7514, 14.1854], [10.9741, 3.4039, 10.7904], [9.1525, 8.0109, 11.0894], [10.9606, 1.6975, 14.1306], [9.1608, 6.3811, 14.2796], [5.4781, -4.7494, 10.7904], [3.656, -0.1486, 11.1], [14.6322, 1.6974, 14.1307], [3.6561, -1.781, 14.2936], [9.139, -4.741, 10.7873], [7.2996, -0.1423, 11.0894], [9.1289, -6.4347, 14.0934], [7.2912, -1.7717, 14.2794], [3.6552, 5.039, 15.9609]]}}}, {"form": 2, "energy, eV": {"r²SCAN": 0.69, "PBEsol": 0.8, "RPBE": 0.68}, "in r²SCAN": {"parts": [{"part": "Hf adatom", "height over the top": 0.5, "straight beneath": "Si, 2.6 down", "neighbours": {"Si": "1 at 2.53, 2 at 2.59", "Hf": "1 at 3.03"}, "moment": 0.32}], "dumbbell": "Hf and Si share Si's site, 2.59 Å apart.", "other atoms far off any site, with that distance": [["Si", 1.64]]}}, {"form": 3, "energy, eV": {"r²SCAN": 0.82, "PBEsol": 0.89, "RPBE": 0.82}, "in r²SCAN": {"parts": [{"part": "Hf adatom", "height over the top": 1.1, "straight beneath": "Hf, 2.7 down", "neighbours": {"Hf": "1 at 2.68", "Si": "2 at 2.74, 2 at 2.82"}, "moment": 0.57}]}}, {"form": 4, "energy, eV": {"r²SCAN": 0.99, "PBEsol": 1.1, "RPBE": 0.93}, "in r²SCAN": {"parts": [{"part": "Hf on Si's site", "site's depth under the top": 0.0}, {"part": "Si adatom", "height over the top": 0.98, "straight beneath": "Hf, 5.2 down", "neighbours": {"Si": "1 at 2.25", "Hf": "1 at 2.48, 1 at 2.76, 1 at 2.84"}}], "the parts' distances from each other, from an antisite's lattice site": [2.02], "other atoms far off any site, with that distance": [["Hf", 1.23]]}}, {"form": 5, "energy, eV": {"r²SCAN": 1.08, "PBEsol": 1.15, "RPBE": 0.97}, "in r²SCAN": {"parts": [{"part": "Hf on Si's site", "site's depth under the top": 0.0}, {"part": "Si adatom", "height over the top": 0.95, "straight beneath": "Si, 4.2 down", "neighbours": {"Si": "1 at 2.22", "Hf": "1 at 2.47, 2 at 2.91"}}], "the parts' distances from each other, from an antisite's lattice site": [2.47]}}, {"form": 6, "energy, eV": {"r²SCAN": 1.09, "PBEsol": 1.17, "RPBE": 1.05}, "in r²SCAN": {"parts": [{"part": "Hf on Si's site", "site's depth under the top": 0.0, "moment": 0.34}, {"part": "Si adatom", "height over the top": 1.03, "straight beneath": "no atom", "neighbours": {"Si": "1 at 2.34, 1 at 2.38", "Hf": "1 at 2.74, 1 at 2.81"}}], "the parts' distances from each other, from an antisite's lattice site": [3.74], "other atoms far off any site, with that distance": [["Hf", 1.16]]}}, {"form": 7, "energy, eV": {"r²SCAN": 1.57, "PBEsol": 1.57, "RPBE": 1.45}, "in r²SCAN": {"parts": [{"part": "Hf adatom", "height over the top": 1.26, "straight beneath": "Hf, 2.6 down", "neighbours": {"Si": "2 at 2.57", "Hf": "1 at 2.66"}, "moment": 0.52}]}}], "hops, with energies likewise": [{"hop": 1, "from form": 2, "to form": 1, "moves": ["Si goes 1.55 Å, from off the sites to Si's site"], "saddle, eV": {"r²SCAN": 0.7, "PBEsol": 0.77, "RPBE": 0.68}}, {"hop": 2, "from form": 3, "to form": 1, "moves": ["Hf goes 3.15 Å"], "saddle, eV": {"r²SCAN": 1.46, "PBEsol": 1.37, "RPBE": 1.29}}, {"hop": 3, "from form": 2, "to form": 2, "moves": ["Hf goes 3.07 Å"], "saddle, eV": {"r²SCAN": 1.46, "PBEsol": 1.5, "RPBE": 1.34}, "r²SCAN Vineyard prefactor from form 1, THz": 12.0}, {"hop": 4, "from form": 4, "to form": 3, "moves": ["Si goes 2.02 Å, from off the sites to Si's site", "Hf goes 1.73 Å"], "saddle, eV": {"r²SCAN": 1.43, "PBEsol": 1.51, "RPBE": 1.35}}, {"hop": 5, "from form": 5, "to form": 6, "moves": ["Si goes 2.86 Å", "Hf goes 1.16 Å, from Si's site to off the sites"], "saddle, eV": {"r²SCAN": 1.67, "PBEsol": 1.63, "RPBE": 1.48}}, {"hop": 6, "from form": 4, "to form": 6, "moves": ["Si goes 2.38 Å"], "saddle, eV": {"r²SCAN": 1.76, "PBEsol": 1.8, "RPBE": 1.6}}, {"hop": 7, "from form": 1, "to form": 7, "moves": ["Hf goes 2.59 Å"], "saddle, eV": {"r²SCAN": 1.91, "PBEsol": 1.89, "RPBE": 1.76}, "r²SCAN Vineyard prefactor from form 1, THz": 9.7}, {"hop": 8, "from form": 7, "to form": 3, "moves": ["Hf goes 3.34 Å"], "saddle, eV": {"r²SCAN": 2.04, "PBEsol": 2.01, "RPBE": 1.82}, "r²SCAN Vineyard prefactor from form 1, THz": 4.6}, {"hop": 9, "from form": 7, "to form": 5, "moves": ["Si goes 2.44 Å, from Si's site to off the sites", "Hf goes 2.32 Å, from off the sites to Si's site"], "saddle, eV": {"r²SCAN": 2.2, "PBEsol": 2.15, "RPBE": 1.97}, "r²SCAN Vineyard prefactor from form 1, THz": 9.2}], "directions": {"along [100]": {"the hops in one period of r²SCAN's route, each in some orientation and sense": [3, 1, 1], "limiting hop": {"r²SCAN": 3, "PBEsol": 3, "RPBE": 3}, "migration barrier, eV": {"r²SCAN": 1.46, "PBEsol": 1.5, "RPBE": 1.34, "spread": "0.16 eV, or 11% of their mean size"}, "activation energy, with its formation, eV": {"r²SCAN": 3.52, "PBEsol": 3.39, "RPBE": 3.18, "spread": "0.34 eV, or 10% of their mean size"}, "rates": {"r²SCAN unstable mode, i THz": 1.8, "r²SCAN Vineyard prefactor from form 1, in the fixed cell, THz": 12.0, "log10 of the passages over one such saddle each way, per second, over the number of defects in the lowest form": {"100 °C": {"r²SCAN": -6.6, "PBEsol": -7.1, "RPBE": -5.0, "spread": 2.1}, "300 °C": {"r²SCAN": 0.2, "PBEsol": -0.1, "RPBE": 1.3, "spread": 1.4}, "400 °C": {"r²SCAN": 2.1, "RPBE": 3.1}}}, "log10 of the defect's own diffusion coefficient at 300 °C, in cm²/s": {"r²SCAN": -14.6, "PBEsol": -14.9, "RPBE": -13.6}, "log10 of δD, in cm³/s": {"100 °C": {"r²SCAN": -57.1, "PBEsol": -55.4, "RPBE": -52.5, "spread": 4.6}, "300 °C": {"r²SCAN": -40.5, "PBEsol": -39.4, "RPBE": -37.5, "spread": 3.0}, "400 °C": {"r²SCAN": -35.9, "PBEsol": -35.0, "RPBE": -33.4, "spread": 2.5}}, "limiting saddle, in r²SCAN": {"moving atoms": [{"element": "Hf", "off the straight line": 0.53, "neighbours": {"Si": "1 at 2.42, 2 at 2.75", "Hf": "1 at 2.88, 2 at 3.30"}, "moment": 0.15}], "structure": {"elements, in order": "Si25Hf10Si35Hf21", "positions": [[10.9682, -5.1878, 6.5], [12.7962, -0.4143, 6.8479], [10.9682, -1.2335, 8.4739], [10.9682, -4.6131, 8.8218], [1.828, 1.339, 9.7581], [5.4841, 2.9654, 6.5], [16.4523, -0.4143, 6.8479], [14.6242, -1.2335, 8.4739], [5.4841, 3.5401, 8.8218], [5.4841, 1.339, 9.7581], [9.1402, 2.9654, 6.5], [1.828, -0.4143, 6.8479], [9.1402, 6.9197, 8.4739], [9.1402, 3.5401, 8.8218], [9.1402, 1.339, 9.7581], [12.7962, 2.9654, 6.5], [5.4841, -0.4143, 6.8479], [3.6561, -1.2335, 8.4739], [12.7962, 3.5401, 8.8218], [12.7962, 1.339, 9.7581], [7.3121, -5.1878, 6.5], [9.1402, -0.4143, 6.8479], [7.3121, -1.2335, 8.4739], [7.3121, -4.6131, 8.8218], [16.4523, 1.339, 9.7581], [12.7962, -3.1134, 7.5355], [3.6561, 1.4656, 7.7863], [7.3121, 5.0398, 7.5355], [7.3121, 1.4656, 7.7863], [10.9682, 5.0398, 7.5355], [10.9682, 1.4656, 7.7863], [5.4841, -3.1134, 7.5355], [14.6242, 1.4656, 7.7863], [9.1402, -3.1134, 7.5355], [9.1402, -6.6876, 7.7863], [12.8028, -2.052, 10.1184], [10.9682, -2.8509, 11.6702], [10.9682, -6.2178, 12.1589], [12.8374, -0.1577, 13.0448], [12.7122, -3.7433, 13.4619], [1.828, -0.2683, 15.4738], [7.3047, 6.1, 10.1305], [14.6032, -2.853, 11.746], [5.4584, 1.9427, 12.1253], [16.4403, -0.2206, 13.0753], [7.2636, 4.423, 13.4831], [5.3829, 3.7461, 15.0043], [5.4918, -0.0626, 15.3954], [10.9682, 6.1037, 10.1345], [9.1288, 5.2939, 11.723], [9.1205, 1.9906, 12.1129], [1.828, -0.2355, 13.1026], [10.9682, 4.4306, 13.438], [9.1299, 3.7376, 14.9543], [9.1636, 0.0226, 15.3641], [5.4915, -2.0531, 10.1305], [3.6674, -2.8592, 11.723], [12.8159, 1.9906, 12.1129], [5.496, -0.2206, 13.0753], [5.5327, -3.7302, 13.4832], [12.8064, 3.7376, 14.9543], [12.7728, 0.0226, 15.3642], [9.1336, -2.052, 10.1184], [7.3331, -2.853, 11.746], [7.3378, -6.2105, 12.1253], [9.099, -0.1578, 13.0448], [9.2243, -3.7433, 13.4619], [7.4134, -4.407, 15.0043], [16.4446, -0.0626, 15.3954], [10.9681, -6.3855, 16.4022], [12.7871, -4.7522, 10.7858], [10.9682, -0.1472, 11.0898], [3.662, 1.6684, 14.1712], [10.9682, -1.6374, 14.0924], [7.29, 3.4097, 10.7919], [14.6321, -0.1478, 11.0818], [7.2825, 1.7132, 14.1105], [14.5751, -1.7914, 14.314], [10.9682, 3.4113, 10.7761], [9.1387, 7.993, 11.0969], [10.9682, 1.7337, 14.0709], [9.1034, 6.3308, 14.2642], [5.5062, -4.7434, 10.7919], [3.6575, -0.1602, 11.0969], [14.6539, 1.7132, 14.1105], [3.6928, -1.8224, 14.2642], [9.1493, -4.7522, 10.7858], [7.3043, -0.1478, 11.0818], [9.1343, -6.4848, 14.1711], [7.3613, -1.7914, 14.314], [10.9682, -4.1161, 15.5532]]}}}, "across [100]": {"the hops in one period of r²SCAN's route, each in some orientation and sense": [8, 2, 7], "limiting hop": {"r²SCAN": 8, "PBEsol": 8, "RPBE": 8}, "migration barrier, eV": {"r²SCAN": 2.04, "PBEsol": 2.01, "RPBE": 1.82, "spread": "0.22 eV, or 11% of their mean size"}, "activation energy, with its formation, eV": {"r²SCAN": 4.1, "PBEsol": 3.91, "RPBE": 3.66, "spread": "0.43 eV, or 11% of their mean size"}, "rates": {"r²SCAN unstable mode, i THz": 1.5, "r²SCAN Vineyard prefactor from form 1, in the fixed cell, THz": 4.6, "log10 of the passages over one such saddle each way, per second, over the number of defects in the lowest form": {"100 °C": {"r²SCAN": -14.8, "PBEsol": -14.5, "RPBE": -11.9, "spread": 2.9}, "300 °C": {"r²SCAN": -5.3, "PBEsol": -5.0, "RPBE": -3.3, "spread": 2.0}, "400 °C": {"r²SCAN": -2.6, "PBEsol": -2.4, "RPBE": -0.9, "spread": 1.7}}}, "log10 of the defect's own diffusion coefficient at 300 °C, in cm²/s": {"r²SCAN": -19.4, "PBEsol": -19.1, "RPBE": -17.5}, "log10 of δD, in cm³/s": {"100 °C": {"r²SCAN": -64.6, "PBEsol": -62.1, "RPBE": -58.7, "spread": 5.9}, "300 °C": {"r²SCAN": -45.2, "PBEsol": -43.6, "RPBE": -41.4, "spread": 3.8}, "400 °C": {"r²SCAN": -39.9, "PBEsol": -38.4, "RPBE": -36.6, "spread": 3.3}}, "limiting saddle, in r²SCAN": {"moving atoms": [{"element": "Hf", "off the straight line": 0.28, "neighbours": {"Si": "2 at 2.46", "Hf": "1 at 3.12, 1 at 3.20"}, "Bader charge": 0.82, "moment": 0.68}], "structure": {"elements, in order": "Si25Hf10Si35Hf21", "positions": [[10.9682, -5.1878, 6.5], [12.7962, -0.4143, 6.8479], [10.9682, -1.2335, 8.4739], [10.9682, -4.6131, 8.8218], [1.828, 1.339, 9.7581], [5.4841, 2.9654, 6.5], [16.4523, -0.4143, 6.8479], [14.6242, -1.2335, 8.4739], [5.4841, 3.5401, 8.8218], [5.4841, 1.339, 9.7581], [9.1402, 2.9654, 6.5], [1.828, -0.4143, 6.8479], [9.1402, 6.9197, 8.4739], [9.1402, 3.5401, 8.8218], [9.1402, 1.339, 9.7581], [12.7962, 2.9654, 6.5], [5.4841, -0.4143, 6.8479], [3.6561, -1.2335, 8.4739], [12.7962, 3.5401, 8.8218], [12.7962, 1.339, 9.7581], [7.3121, -5.1878, 6.5], [9.1402, -0.4143, 6.8479], [7.3121, -1.2335, 8.4739], [7.3121, -4.6131, 8.8218], [16.4523, 1.339, 9.7581], [12.7962, -3.1134, 7.5355], [3.6561, 1.4656, 7.7863], [7.3121, 5.0398, 7.5355], [7.3121, 1.4656, 7.7863], [10.9682, 5.0398, 7.5355], [10.9682, 1.4656, 7.7863], [5.4841, -3.1134, 7.5355], [14.6242, 1.4656, 7.7863], [9.1402, -3.1134, 7.5355], [9.1402, -6.6876, 7.7863], [12.7967, -2.0396, 10.1307], [10.9682, -2.8375, 11.7423], [10.9682, -6.2084, 12.1091], [12.8171, -0.2425, 13.0658], [12.8161, -3.709, 13.4591], [10.9682, -4.3667, 14.9682], [1.828, -0.0128, 15.3873], [7.3169, 6.102, 10.1227], [14.6336, -2.8532, 11.7187], [5.4621, 1.9474, 12.0989], [16.481, -0.2081, 13.0622], [7.3263, 4.433, 13.4378], [5.5026, 3.7769, 14.972], [5.4563, 0.0042, 15.3772], [10.9682, 6.0882, 10.1314], [9.1459, 5.2891, 11.7333], [9.1301, 1.9383, 12.1177], [1.828, -0.2081, 13.0724], [10.9682, 4.4093, 13.4804], [9.1214, 3.7294, 14.9851], [8.9838, 0.0363, 15.4017], [5.4793, -2.0512, 10.1227], [3.6503, -2.864, 11.7333], [12.8063, 1.9384, 12.1177], [5.4554, -0.2082, 13.0622], [5.4699, -3.7202, 13.4378], [12.815, 3.7294, 14.9851], [12.9525, 0.0363, 15.4017], [9.1397, -2.0396, 10.1307], [7.3028, -2.8532, 11.7187], [7.3341, -6.2057, 12.0989], [9.1192, -0.2426, 13.0658], [9.1203, -3.709, 13.4591], [7.2936, -4.3763, 14.972], [16.48, 0.0042, 15.3772], [12.7908, -4.7327, 10.7864], [10.9682, -0.1453, 11.1104], [3.6494, 1.7231, 14.0983], [10.9682, -1.7626, 14.3082], [7.309, 3.4033, 10.7798], [14.6338, -0.149, 11.0963], [7.2626, 1.744, 14.0582], [14.6772, -1.7862, 14.2519], [10.9682, 3.3905, 10.7949], [9.1474, 7.9955, 11.0897], [10.9681, 1.7049, 14.1396], [9.146, 6.3662, 14.2874], [5.4872, -4.7499, 10.7798], [3.6488, -0.1577, 11.0897], [14.6737, 1.7441, 14.0582], [3.6502, -1.787, 14.2874], [9.1455, -4.7327, 10.7864], [7.3025, -0.1491, 11.0963], [9.1468, -6.4301, 14.0983], [7.2592, -1.7862, 14.2519], [1.828, 8.179, 16.8606]]}}}}, "for reference, copper's adatom on (111), calculated alike": {"migration barrier, eV": {"r²SCAN": 0.05, "PBEsol": 0.05, "RPBE": 0.05}, "activation energy, with its formation, eV": {"r²SCAN": 0.94, "PBEsol": 0.99, "RPBE": 0.75}}, "doubts": ["Some of these results are doubtful; see the notes after them."], "notes_on_the_results": {"doubts": ["The search found other magnetic states, lower by up to 0.08 eV in r²SCAN. Their energies are used, but their structures weren't relaxed again. r²SCAN tends to overstate metals' magnetism.", "We chose this cut among ideal ones. ", "In r²SCAN the Si adatom on (021) forms for under 0.15 eV, so in equilibrium this face wouldn't stay as it was cut."]}, "run_times": ["r²SCAN relaxation of the crystal, and its stresses in each functional, in the DFT code (6 atoms): 218 s on 16 vCPUs (AMD EPYC).", "r²SCAN relaxation of the clean face in the DFT code (18 atoms): 26 s on 16 vCPUs (Intel Xeon).", "r²SCAN relaxation, 10 runs (90 to 91 atoms): 9 to 16 s each on one H100.", "r²SCAN single point, with a search for lower electronic states, in the DFT code, 17 runs (90 to 91 atoms): 19 to 53 s each on one H100.", "PBEsol single point, with a search for lower electronic states, in the DFT code (90 atoms): 80 s on 16 vCPUs (Intel Xeon).", "RPBE single point, with a search for lower electronic states, in the DFT code (90 atoms): 84 s on 16 vCPUs (Intel Xeon).", "r²SCAN vibrations in the DFT code (90 atoms): 3,028 s on 16 vCPUs (Intel Xeon).", "search for forms and paths on a learned potential (91 atoms): 4,907 s on 16 vCPUs (AMD EPYC).", "r²SCAN single points on proposed structures in the DFT code, 9 runs (91 atoms): 10 to 18 s each on one H100.", "r²SCAN climbing-image elastic band in the DFT code, 12 runs (91 atoms): 21 to 34 s each on one H100.", "PBEsol single point, with a search for lower electronic states, in the DFT code, 16 runs (91 atoms): 12 to 28 s each on one H100.", "RPBE single point, with a search for lower electronic states, in the DFT code, 16 runs (91 atoms): 14 to 37 s each on one H100.", "r²SCAN vibrations, for some of the atoms, in the DFT code, 9 runs (91 atoms): 74 to 97 s each on one H100.", "search for forms and paths on a learned potential (91 atoms): 2,464 s on 32 vCPUs (AMD EPYC)."]}